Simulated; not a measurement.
{"formula": "LiVMoF6", "space_group": "P-31c", "property": "relaxed structure and formation energy", "method": {"name": "r²SCAN+U (U = 1 eV on V and 2.7 eV on Mo)", "program": "dft", "known_error": "On oxides and halides with a U in our tests, it missed measured formation enthalpies by 0.03 eV per atom and volumes by 1% on average. Its competing phases and elements may have used any of our builds. Put on one zero, their energies agreed within 0.13 meV per atom in nine of ten, but about one magnetic run in fifty ended in another state."}, "notes": ["A learned potential took the relaxation's first steps, and DFT finished it. No distortion of lower symmetry was looked for, except any that an order of spins or orbitals brings, so the crystal may be unstable against one.", "The hull is built from a list of measured and predicted phases of these elements, in the same method. Most of those were relaxed by a learned potential and then loosely by DFT, which in a few left the potential's cell as it was.", "The energies of the metals with a U, and of O₂, F₂ and Cl₂, each have a shift that is fitted to measured formation enthalpies.", "In our tests on fluorides of Cr and Co, the method favoured the metal's higher valence by about 0.2 eV per metal atom, which bears on the energy above the hull.", "Through its 6 F, Li shares edges with 3 V, and corners with 6 Mo. Through its 6 F, V shares edges with 3 Li, and corners with 6 Mo. Through its 6 F, Mo shares corners with 6 Li and 6 V.", "The formation energy is relative to bcc Li, V's fitted energy, Mo's fitted energy and F₂'s fitted energy.", "Our list of phases has no other structure of this formula, so none was compared.", "The gap in r²SCAN+U may be too narrow, but a U on Mo or W can also open a gap in a crystal that is really a metal.", "r²SCAN+U can choose the wrong magnetic order, or give one to a crystal that really has none."], "caution": "Some of these results are doubtful; see the notes after them.", "structure": {"cell": {"a": 5.13, "c": 9.206}, "sites": [["Li", "2c", "1/3", "2/3", 0.25], ["V", "2d", "2/3", "1/3", 0.25], ["Mo", "2b", 0, 0, 0], ["F", "12i", 0.0101, 0.3375, 0.1292]], "relaxed_in": "r²SCAN+U (U = 1 eV on V and 2.7 eV on Mo)", "before_relaxation": {"source": "a calculated one from the Alexandria database", "space_group": "P-31c", "cell": {"a": 5.239, "c": 9.411}, "sites": [["Li", "2c", "1/3", "2/3", 0.25], ["V", "2d", "2/3", "1/3", 0.25], ["Mo", "2b", 0, 0, 0], ["F", "12i", 0.0082, 0.3352, 0.1293]]}}, "values": {"formation_energy_eV_per_atom": -2.968, "energy_above_hull_meV_per_atom": 3, "band_gap_eV": 2.73, "gap_is_direct": false, "least_direct_gap_eV": 2.79, "density_g_per_cm3": 4.24, "volume_Å3_per_atom": 11.65, "magnetic_order": "ferromagnetic", "kind_of_order_is_decided_in_this_method": true, "net_moment_μB_per_formula_unit": 6.0, "dimensions_of_bonding": 3, "is_polar": false, "nearest_neighbours_Å": {"Li–F": 2.01, "V–F": 2.07, "Mo–F": 2.08}, "neighbours": {"Li": "6 F at 2.01 Å [LiF₆ octahedron]", "V": "6 F at 2.07 Å [VF₆ octahedron, angles 85 to 94°]", "Mo": "6 F at 2.08 Å [MoF₆ octahedron]", "F": "1 Li at 2.01 Å, 1 V at 2.07 Å and 1 Mo at 2.08 Å"}, "shortest_distances_of_other_pairs_Å": {"Li–V": 2.96, "Li–Mo": 3.75, "V–Mo": 3.75}, "lowest_mixture_of_other_formulas": [{"formula": "LiV2F6", "space_group": "P4_2/mnm", "share_of_atoms": 0.4, "formation_energy_eV_per_atom": -3.162, "structure_is_from": "the Materials Project"}, {"formula": "MoF3", "space_group": "R-3c", "share_of_atoms": 0.356, "formation_energy_eV_per_atom": -2.795, "structure_is_from": "the Materials Project"}, {"formula": "Li3VF6", "space_group": "C2/c", "share_of_atoms": 0.222, "formation_energy_eV_per_atom": -3.204, "structure_is_from": "the Materials Project"}, {"formula": "Mo", "share_of_atoms": 0.022}], "energy_above_that_mixture_meV_per_atom": 3}, "notes_on_the_results": {"notes": ["The lowest calculated mixture of competing phases rests on the fitted energy of Mo, with which that metal's compounds are usually off by 0.1 eV for each of its atoms, and seldom by over 0.3. Alloys and other metal-rich compounds of Mo are left out in r²SCAN+U, and one of them might lower the mixture.", "Occupations of the d shells' natural orbitals, out of 1 for each spin, with U = 2.7 eV on Mo and 1 eV on V: V, majority 1.00, 0.99 × 2, 0.11 × 2 and minority 0.10 × 2, 0.03 × 3; Mo, majority 0.99 × 2, 0.98, 0.23 × 2 and minority 0.19 × 2, 0.08 × 3.", "The band gap is indirect, from Γ to a point near k = (0.29, 0.25, 0.47). Both edges of the gap belong to the majority spin. The least direct gap within one spin lies at a point near k = (0.17, 0, 0). Here k is in the reciprocal axes of the conventional cell."]}, "run_times": {"relaxation_and_ground_state": ["The learned potential PET-OMat, first guess at the structure, which DFT may not use (18 atoms): 8 s on 4 vCPUs (Intel Xeon).", "r²SCAN+U single point, 6 runs (18 atoms, 48 k-points, spin-polarised): from 7 s to 25 s (both of those: light settings) on 4 vCPUs, summing to 85 s.", "r²SCAN+U single point, 8 runs (spin-polarised): from 5 s (36 atoms, 24 k-points, light settings) to 48 s (72 atoms, 64 k-points) on 16 vCPUs, summing to 2.7 min.", "r²SCAN+U relaxation (18 atoms, 48 k-points, spin-polarised, 6 steps): 6 s on 16 vCPUs (AMD EPYC).", "r²SCAN+U single point (18 atoms, 48 k-points, light settings): 26 s on 4 vCPUs (AMD EPYC).", "r²SCAN+U single point with band energies, 2 runs (18 atoms, 256 k-points, spin-polarised): 12 s (bands at 27 k-points) and 16 s (bands at 52 k-points) on 16 vCPUs (Intel Xeon).", "Together these used 60 vCPU-minutes."]}}